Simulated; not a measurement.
{"formula": "Ni3P2Se8", "space_group": "P-3m1", "property": "orbital make-up of the electronic states", "method": {"name": "r²SCAN+rVV10, with Löwdin's projections of the states", "program": "our DFT code", "known_error": "In our tests on 61 crystals, our DFT code and VASP agreed within 0.05 eV on a centre and 1 point on a share nine times in ten, but another choice of orbitals often changes a share by 10 to 60% of itself, and typically moves a centre by 0.1 eV, or by 0.3 for an early metal's d and 0.7 for a metal's p."}, "notes": ["Our DFT code projects the states on free atoms' orbitals, made orthogonal by Löwdin's method, and our own script averages over energy, so counts and shares are approximate.", "A shell's centre is the mean energy of the middle 80% of its filled states, over all its element's atoms, and its marks are the means around their 10% and 90% points. Its count includes its share of the bonds, so a formally empty shell has one too.", "Energies are from the valence-band top, and states are counted down to −12 eV, or −17 for P 3p and Se 4p. A shell may have gaps between its marks, so its centre is a mean and needn't be a level. Weight in a distant band can pull a mark far out, and the centre too.", "The shares of the highest filled and the lowest empty state are means over any states that are degenerate with them. Those within 0.3 eV can differ, since a flatter band nearby can outweigh that state.", "The rest of the states lies in shells that aren't named, such as most elements' outer s, or in no orbital, as between the atoms. Most metals' empty p shells aren't projected on, so their neighbours' counts and shares take in part of that weight.", "These states are calculated without spin–orbit coupling, which would split Se 4p."], "caution": "The crystal's structure or ground state is in some doubt; see the notes after the results.", "structure": {"cell": {"a": 7.163, "c": 6.929}, "sites": [["Ni", "3e", 0.5, 0, 0], ["P", "2d", "1/3", "2/3", 0.3543], ["Se", "2d", "1/3", "2/3", 0.6555], ["Se", "6i", 0.179, 0.821, 0.1753]], "relaxed_in": "r²SCAN+rVV10", "starting_structure": "a calculated one from the Open Quantum Materials Database"}, "values": {"filled_shells": {"Ni 3d": {"electrons_per_atom": 8.8, "centre_eV": -1.38, "lower_mark_eV": -3.5, "upper_mark_eV": -0.4}, "P 3p": {"electrons_per_atom": 2.9, "centre_eV": null, "lower_mark_eV": null, "upper_mark_eV": -2.6}, "Se 4p": {"electrons_per_atom": 4.4, "centre_eV": -3.42, "lower_mark_eV": -6.5, "upper_mark_eV": -1.0}}, "shares_within_0.3_eV_of_the_valence_band_top_percent": {"Ni 3d": 68, "Se 4p": 25, "P 3p": 2, "the rest": 5}, "shares_within_0.3_eV_of_the_conduction_band_bottom_percent": {"Se 4p": 42, "Ni 3d": 36, "P 3p": 5, "the rest": 16}, "shares_of_the_highest_filled_state_percent": {"Ni 3d": 60, "Se 4p": 34, "P 3p": 1, "the rest": 6}, "shares_of_the_lowest_empty_state_percent": {"Se 4p": 51, "Ni 3d": 13, "P 3p": 3, "the rest": 32}}, "ground_state": {"method": "r²SCAN+rVV10", "program": "our DFT code", "energy_above_hull_meV_per_atom": 121, "magnetic_order": "none"}, "notes_on_the_results": {"notes": ["Part of P 3p lies far down, among the s bands, which pull its lower mark down to −13.9 eV, and can pull its centre too, which comes out at −6.86 eV, so neither is given as a value.", "The remaining notes are on the crystal's structure and ground state.", "At its size, the gap in r²SCAN+rVV10 is typically 20 to 40% too narrow, by our tests, and can be under half the real one."]}, "run_times": {"this_property": ["Our DFT code, r²SCAN+rVV10 single point with density of states (13 atoms, 5×5×5 k-mesh, 648-point k-mesh for the density of states): 25 s on 16 vCPUs (AMD EPYC)."]}}